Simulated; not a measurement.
{"formula": "In0.625V0.375N", "space_group": "P6_3mc", "property": "random alloy", "of": {"alloy": "In1-xVxN", "x": 0.375}, "method": {"name": "r²SCAN on a special quasirandom cell of 64 atoms, at 0 K and without the entropy of mixing", "program": "The DFT code, and icet 4.0 for the arrangement", "known_error": "We have no test on such alloys, and in our tests on eight alloys of two metals, the mixing energy missed the measured or fitted one by 17 meV per atom on average, and by 48 in Cu–Au."}, "notes": ["Those differ slightly, which adds to the error of any difference between the runs, and can by itself fail a check.", "The cell's spins were started in the antiferromagnetic order that was found for VN. No other start was tried, so a lower state may exist, and a real alloy's spins may be disordered. The mixing energy is taken from each end member's own lowest state, which for InN has no moments.", "In our tests on metals, r²SCAN made strong magnets' moments 14% too large on average, and gave moments to many that have no magnetic order, which can also shift a mixing energy.", "Without a U, r²SCAN's gap in a compound with moments on an open d shell can be several times too narrow, or missing.", "The distances are means over each shared site's 4 nearest atoms in the structure that is given, and leave out any bond that the cell has formed since.", "The formation energy is relative to bcc V, tetragonal In and N₂ molecules.", "Our list of phases has no other structure of this formula, so none was compared."], "caution": "Some of these results are doubtful; see the notes after them.", "values": {"mixing_energy_meV_per_atom": 184.1, "interaction_parameter_eV_per_shared_site": 1.571, "formation_energy_eV_per_atom": -0.332, "net_spin_moment_μB_per_atom": null, "mean_sizes_of_spin_moments_in_atomic_spheres_μB": {"V": 1.02}, "density_g_per_cm3": 6.19, "volume_Å3_per_atom": 14.06, "volume_above_vegards_law_percent": 4.5, "mean_lengths_of_the_given_structures_bonds_Å": {"In–N": 2.21, "V–N": 1.95}}, "structure": {"cell": {"a": 3.423, "c": 5.543}, "sites": [[{"In": 0.625, "V": 0.375}, "2b", "1/3", "2/3", 0], ["N", "2b", "1/3", "2/3", 0.3868]], "relaxed_in": "r²SCAN", "starting_structure": "one between the relaxed InN and VN, both begun in the structure of InN, which is a measured one from the Crystallography Open Database"}, "ground_state": {"method": "r²SCAN", "program": "dft", "energy_above_hull_meV_per_atom": 239}, "notes_on_the_results": {"notes": ["The cell didn't keep the structure that is given, since its atoms moved up to 0.9 Å from their sites, so its values are those of a distorted form.", "The cell has no gap in r²SCAN, so HSE06 wasn't run.", "VN relaxes far from this structure, into space group P6_3/mmc, and the mixing energy and Vegard's law are taken from that form.", "Among measured and predicted phases the hull is of InN (P6_3mc) and VN (P-6m2), and lies 55 meV per atom below those end members.", "The mixing energy takes the end members on the cell's own k-points, and would be 184.1 meV per atom with them on their usual meshes. In our tests on small cells of metals, the k-points left errors of up to 4 meV per atom in the mixing energy.", "The cell's net moment of 0.03 μB per atom doesn't count as a value, since it depends on how this one arrangement shares the atoms between the two directions of spin.", "The structure is the supercell's average, in InN's symmetry, and the atoms lie up to 0.94 Å from its sites. A learned potential took the relaxation's first steps, and DFT finished it."]}, "run_times": {"this_property": ["r²SCAN single point, 37 runs: from 3 s (4 atoms, 600 k-points, light settings) to 20 s (8 atoms, 504 k-points, spin-polarised, light settings) on 4 vCPUs (AMD EPYC), summing to 5.5 min.", "r²SCAN single point, 7 runs: from 7 s (8 atoms, 540 k-points, spin-polarised, light settings) to 19 s (4 atoms, 1,920 k-points, spin-polarised) on 16 vCPUs (AMD EPYC), summing to 76 s.", "r²SCAN relaxation, 11 runs: from 7 s (4 atoms, 847 k-points, 5 steps) to 13 s (4 atoms, 144 k-points, spin-polarised, 7 steps) on 4 vCPUs (AMD EPYC), summing to 1.9 min.", "r²SCAN relaxation, 12 runs: from 8 s (4 atoms, 4,332 k-points, 3 steps) to 5.2 min (64 atoms, 4×4×4 k-mesh, spin-polarised, 2 steps) on 16 vCPUs (AMD EPYC), summing to 8.1 min.", "r²SCAN single point with band energies, 2 runs (4 atoms, 847 k-points): 3 s (bands at 3 k-points) and 6 s (bands at 300 k-points) on 4 vCPUs (AMD EPYC).", "r²SCAN single point with band energies (4 atoms, 6,400 k-points, bands at 390 k-points, spin-polarised): 9 s on 16 vCPUs (AMD EPYC).", "The learned potential PET-OMat, first guess at the structure, which DFT may not use (4 atoms): 7 s on 4 vCPUs (Intel Xeon).", "r²SCAN relaxation (8 atoms, 576 k-points, spin-polarised, 14 steps): 3.4 min on 16 vCPUs (AMD EPYC).", "The learned potential PET-OMat, relaxations of the shaken end members, with the choice of their supercell (64 atoms): 16 s on 4 vCPUs (Intel Xeon).", "icet and the learned potential PET-OMat, search for a special quasirandom structure, and its relaxation to start DFT from (64 atoms): 36 s on 4 vCPUs (Intel Xeon).", "r²SCAN relaxation, unconverged, 4 runs (64 atoms, 4×4×4 k-mesh, spin-polarised, 6 steps): 12 to 16 min each on 16 vCPUs (AMD EPYC), summing to 57 min.", "r²SCAN single point (64 atoms, 120 k-points, spin-polarised): 63 min on 16 vCPUs (AMD EPYC).", "r²SCAN single point with band energies, 3 runs (64 atoms, 120 k-points, spin-polarised): from 61 min (bands at 30 k-points) to 86 min (bands at 179 k-points) on 16 vCPUs (AMD EPYC), summing to 3.5 h.", "Together these used 92 vCPU-hours.", "Its runs, timed or not, include those on its pure end members."]}}